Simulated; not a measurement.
{"what": "The passage of one Re atom through monolayer 1T-PtS₂ with no defect.", "series": ["Metals through monolayer 1T-PtS₂ with no defect (the metal changes)", "Re through openings in monolayer 1T-PtS₂ (the opening changes)", "Re through sheets with no defect (the sheet changes)"], "method": "Plane-wave PAW DFT in our DFT code, with a smooth cutoff about 570 eV, Gaussian smearing of 0.01 eV, a dipole correction and a search for lower electronic states at each minimum and top. Structures, and every value that names no other method, are from r²SCAN+rVV10 on Γ alone, at its own lattice constant. The values of HSE06+rVV10, rev-vdW-DF2, RPBE are single points at those structures, and not their own minima or saddles. HSE06's rVV10 has our DFT code's own fitted damping. RPBE has no dispersion. Each value under energies includes the change that r²SCAN+rVV10 gave on a Γ-centred 3×3 k-mesh. The periodic cell is neutral, with one guest, and the sheet free-standing, with no substrate, metal film or field. Energies are static, with no zero-point or thermal terms, and with collinear spin and no spin–orbit coupling.", "search": "The learned potential PET-MAD-S 1.6 proposed the structures: it dropped the atom on up to ten spots of each face (or of one, where they're alike) and put it at 16 random places in the sheet, all within 2.4 Å of the cell's middle, and relaxed 5 ways through, of which 1 had its minima relaxed in DFT. The minima and tops given here were then relaxed in r²SCAN+rVV10, with every atom free and the cell fixed, the tops by a climbing elastic band. The atom was also dropped on any of the usual sites that those lacked in r²SCAN+rVV10 itself. The path is the lowest over all those hops, which may be joined through copies by symmetry. Hops that looked far lower than the highest weren't climbed. No search was made for a path on which one of the sheet's atoms goes on in the guest's place, so a lower route may exist.", "lab_check": "The barriers are unchecked, as we found no measured one for a metal's passage through a known opening. Against related measurements, mostly on supported sheets or bulk crystals, r²SCAN+rVV10 missed two of our marks. Taking a top under the free atom's energy plus 0.3 eV as passable, it gave 4 of 5 reported outcomes (3 of them inferred with DFT's help), but not the only one that was blocked, Au at bilayer silica. For K on graphene it gave a binding 46% (0.46 eV) stronger, and a height just over 7% lower, than those on graphite, against marks of 25% and 7%. It met our marks on 6 bond lengths in graphene's holes (1.2% off on average; 4 are EXAFS fits of N-doped carbon powders) and on adatoms' sites and magnetism (5 of 6 right, but not Co's site).", "known_errors": "The search can miss a lower path or minimum. A second one, with other random starts and twice the effort, moved 5 of 58 random cases' barriers by over 0.1 eV: one down by 0.4 eV (53%), and four up by 8 to 14%. Another learned potential led DFT to a barrier over 0.1 eV lower in 2 of 27 (by 4 to 5%), and to such a deeper minimum in 1 of 28 (by 7% of its binding). Cells about twice as large moved 10 barriers by 0.05 eV on average (1.5% of their mean, but 45% of the smallest), and their binding energies by up to 7%, though the cases that depend most on the k-mesh weren't among them. In 4 cases VASP, on the same structures, differed by up to 0.02 eV in the barrier (at most 8%) and up to 0.13 eV in the binding energy (29% of that one).", "definitions": "A minimum counts if the guest has pulled none of the sheet's atoms from its place, or else only where no other was found. A landing is the lowest such one that an atom dropped from that side relaxed into, which can lie within the sheet, or at which the proposed paths stopped at over 1.8 Å from the middle on that side, if the way from there has the same top. A barrier is the path's top over that landing, so it leaves out the energy to get away again afterwards. The binding energy is the free atom's and the empty sheet's, less that of the deepest minimum that counts, which needn't lie on the path. A height is over the sheet's middle plane, as that lies about the atom. The solid metal is hcp Re.", "doubts": ["Some of these results are doubtful; see the notes after them."], "empty_sheet": {"cell": "Pt16S32", "unstrained_lattice_constant_A": 3.524, "faces_are_alike": true, "widest_straight_channel_radius_to_the_nuclei_A": 1.16, "cell_moment_muB": {"r²SCAN+rVV10": 0.0, "HSE06+rVV10": 0.0, "rev-vdW-DF2": 0.0, "RPBE": 0.0}, "highest_filled_and_lowest_empty_level_from_the_upper_vacuum_eV": {"r²SCAN+rVV10": [-6.82, -4.58], "HSE06+rVV10": [-7.11, -4.36]}}, "free_atom_moment_muB": {"r²SCAN+rVV10": 5.0, "HSE06+rVV10": 5.0, "rev-vdW-DF2": 5.0, "RPBE": 5.0}, "outcome": "In r²SCAN+rVV10 the cell's moment is 3 μB at the upper landing and 1 at the top, so the barrier assumes that the spin changes freely on the way. In its deepest minimum the guest has taken the site of one Pt, which it has pushed 1.9 Å away. That minimum still counts, as that atom keeps at least half of its bonds.", "energies": {"barrier_from_above_eV": {"r²SCAN+rVV10": 1.73, "HSE06+rVV10": 1.62, "rev-vdW-DF2": 1.36, "RPBE": 1.54}, "binding_energy_eV": {"r²SCAN+rVV10": 4.94, "HSE06+rVV10": 4.33, "rev-vdW-DF2": 5.26, "RPBE": 4.32}, "top_over_the_free_atom_eV": {"r²SCAN+rVV10": -3.2, "HSE06+rVV10": -2.83, "rev-vdW-DF2": -3.66, "RPBE": -2.59}, "top_over_the_deepest_minimum_eV": {"r²SCAN+rVV10": 1.74, "HSE06+rVV10": 1.5, "rev-vdW-DF2": 1.61, "RPBE": 1.73}, "deepest_minimum_over_the_solid_metal_eV": {"r²SCAN+rVV10": 3.02}, "top_over_the_solid_metal_eV": {"r²SCAN+rVV10": 4.76}}, "agreement": {"barrier_from_above": "The 4 functionals span 0.37 eV (21% of r²SCAN+rVV10's value), and agree on the sign.", "binding_energy": "The 4 functionals span 0.94 eV (19% of r²SCAN+rVV10's value), and agree on the sign.", "top_over_the_free_atom": "The 4 functionals span 1.07 eV (33% of r²SCAN+rVV10's value), and agree on the sign."}, "rates": {"about": "log₁₀ of the passages a second of an atom at the upper landing, by Arrhenius's law with an assumed, and not calculated, attempt frequency of 10¹³ per second. It leaves out getting away on the far side, and the atom's leaving by easier ways.", "at_100_C": {"r²SCAN+rVV10": -10.4, "HSE06+rVV10": -8.9, "rev-vdW-DF2": -5.4, "RPBE": -7.8, "spread_in_decades": 5.0}, "at_400_C": {"r²SCAN+rVV10": 0.0, "HSE06+rVV10": 0.9, "rev-vdW-DF2": 2.8, "RPBE": 1.5, "spread_in_decades": 2.8}}, "landing_from_above": {"height_A": 0.4, "nearest_neighbours_A": {"S": [2.25, 2.26, 2.34, 2.45], "Pt": [2.46]}, "guest_hirshfeld_moment_muB": 1.57, "guest_bader_charge_e": 1.32, "sheet_bonds_opened": ["Pt–S from 2.39 to 4.26 Å", "Pt–S from 2.39 to 4.07 Å", "Pt–S from 2.39 to 2.97 Å", "Pt–S from 2.39 to 3.35 Å"], "largest_move_of_a_sheet_atom_A": 2.02, "cell_moment_muB": {"r²SCAN+rVV10": 3.0, "HSE06+rVV10": 3.0, "rev-vdW-DF2": 3.0, "RPBE": 3.0}, "highest_filled_and_lowest_empty_level_from_the_upper_vacuum_eV": {"r²SCAN+rVV10": [-5.71, -5.2], "HSE06+rVV10": [-5.96, -4.93]}}, "deepest_minimum": {"height_A": 0.53, "nearest_neighbours_A": {"S": [2.21, 2.25, 2.32, 2.36], "Pt": [2.54]}, "guest_hirshfeld_moment_muB": 0.47, "guest_bader_charge_e": 1.22, "sheet_bonds_opened": ["Pt–S from 2.39 to 4.40 Å", "Pt–S from 2.39 to 3.19 Å", "Pt–S from 2.39 to 3.84 Å"], "largest_move_of_a_sheet_atom_A": 1.89, "cell_moment_muB": {"r²SCAN+rVV10": 1.0, "HSE06+rVV10": 1.0, "rev-vdW-DF2": 1.0, "RPBE": 1.0}, "highest_filled_and_lowest_empty_level_from_the_upper_vacuum_eV": {"r²SCAN+rVV10": [-5.73, -5.21], "HSE06+rVV10": [-5.96, -5.01]}}, "top_of_the_path": {"height_A": -0.49, "nearest_neighbours_A": {"S": [2.21, 2.31, 2.33, 2.4, 2.42], "Pt": [2.55, 2.77, 2.88]}, "guest_hirshfeld_moment_muB": 0.11, "guest_bader_charge_e": 1.2, "sheet_bonds_opened": ["Pt–S from 2.39 to 3.34 Å", "Pt–S from 2.39 to 4.69 Å", "Pt–S from 2.39 to 3.53 Å"], "sheet_bonds_made": ["Pt–Pt from 3.52 to 2.52 Å"], "largest_move_of_a_sheet_atom_A": 1.39, "cell_moment_muB": {"r²SCAN+rVV10": 1.0, "HSE06+rVV10": 1.0, "rev-vdW-DF2": 1.0, "RPBE": 1.0}, "about_the_moments": "On the finer k-mesh r²SCAN+rVV10 gives the cell 0.11 μB, so these moments, and the splitting of any levels, come partly from the coarser one.", "highest_filled_and_lowest_empty_level_from_the_upper_vacuum_eV": {"r²SCAN+rVV10": [-5.66, -5.44], "HSE06+rVV10": [-5.89, -5.32]}, "energy_of_bending_the_sheet_alone_eV": 7.08}, "path": {"about": "From above to below, in r²SCAN+rVV10, without the finer mesh. Energies count from the landing from above, and the images' include the smearing's entropy.", "steps": [{"minimum_eV": 0.0, "height_A": 0.4, "nearest_neighbours_A": {"S": [2.25, 2.26, 2.34, 2.45], "Pt": [2.46]}}, {"hop": "not climbed, as it looked far lower than the highest"}, {"minimum_eV": -0.05, "height_A": 0.53, "nearest_neighbours_A": {"S": [2.21, 2.25, 2.32, 2.36], "Pt": [2.54]}}, {"hop": "climbed", "top_eV": 1.52, "images_height_A": [0.53, 0.43, 0.22, 0.02, -0.28, -0.36, -0.33], "images_eV": [-0.05, 0.67, 0.91, 1.52, 1.12, 1.14, 0.7], "images_cell_moment_muB": [1.0, 1.0, 1.0, 1.0, 1.0, 1.0, 1.0]}, {"minimum_eV": 0.7, "height_A": -0.33, "nearest_neighbours_A": {"S": [2.2, 2.34, 2.34, 2.41, 2.41], "Pt": [2.55, 2.81, 2.81]}}, {"hop": "climbed", "top_eV": 1.67, "images_height_A": [-0.33, -0.35, -0.49, -0.51, -0.71, -0.74, -0.53], "images_eV": [0.7, 0.91, 1.67, 1.35, 1.19, 0.77, -0.05], "images_cell_moment_muB": [1.0, 1.0, 1.0, 1.0, 1.0, 1.0, 1.0]}, {"minimum_eV": -0.05, "height_A": -0.53, "nearest_neighbours_A": {"S": [2.21, 2.25, 2.32, 2.36], "Pt": [2.54]}}, {"hop": "not climbed, as it looked far lower than the highest"}, {"minimum_eV": 0.0, "height_A": -0.4, "nearest_neighbours_A": {"S": [2.25, 2.26, 2.34, 2.45], "Pt": [2.46]}}]}, "structures": {"about": "Cartesian positions in Å, from r²SCAN+rVV10, of the guest and of 24 of the sheet's atoms about its way.", "cell": [[14.094, 0.0, 0.0], [-7.047, 12.206, 0.0], [0.0, 0.0, 16.0]], "empty": ["Pt -0.88 1.53 0.00", "S 0.88 0.51 1.25", "S -0.88 -0.51 -1.25", "S -0.88 3.56 1.25", "S -2.64 2.54 -1.25", "Pt 2.64 -4.58 0.00", "Pt 0.88 -1.53 0.00", "S 2.64 -2.54 1.25", "S 0.88 -3.56 -1.25", "Pt 2.64 1.53 0.00", "S 4.40 0.51 1.25", "S 2.64 -0.51 -1.25", "Pt 0.88 4.58 0.00", "S 2.64 3.56 1.25", "S 0.88 2.54 -1.25", "Pt 4.40 -1.53 0.00", "S -4.40 -2.54 1.25", "Pt -4.40 1.53 0.00", "S -2.64 0.51 1.25", "S -4.40 -0.51 -1.25", "Pt -0.88 -4.58 0.00", "Pt -2.64 -1.53 0.00", "S -0.88 -2.54 1.25", "S -2.64 -3.56 -1.25"], "landing_from_above": ["Re 1.00 -1.36 0.40", "Pt -0.86 1.54 0.02", "S 0.88 0.63 1.45", "S -1.25 -0.25 -1.57", "S -0.85 3.55 1.33", "S -2.62 2.59 -1.20", "Pt 2.66 -4.58 -0.04", "Pt 0.22 -1.95 -1.87", "S 2.65 -2.57 1.34", "S 0.92 -4.07 -1.63", "Pt 2.67 1.57 0.14", "S 4.44 0.53 1.37", "S 2.68 -0.46 -1.14", "Pt 0.91 4.60 0.08", "S 2.67 3.62 1.37", "S 0.93 2.57 -1.16", "Pt 4.43 -1.52 0.11", "S -4.35 -2.53 1.29", "Pt -4.39 1.54 0.03", "S -2.62 0.51 1.25", "S -4.44 -0.50 -1.21", "Pt -0.85 -4.60 -0.05", "Pt -2.64 -1.49 -0.03", "S -0.85 -2.53 1.25", "S -2.63 -3.55 -1.25"], "deepest_minimum": ["Re 0.74 -1.10 0.56", "Pt -0.87 1.50 0.20", "S 0.93 0.78 1.71", "S -0.79 -0.55 -1.15", "S -0.92 3.61 1.39", "S -2.58 2.50 -1.12", "Pt 2.58 -4.57 -0.07", "Pt 1.36 -1.85 -1.79", "S 2.54 -2.46 1.11", "S 0.80 -4.01 -1.61", "Pt 2.64 1.54 0.09", "S 4.41 0.49 1.25", "S 2.94 -0.22 -1.55", "Pt 0.86 4.59 0.11", "S 2.63 3.57 1.37", "S 0.84 2.54 -1.10", "Pt 4.38 -1.49 -0.08", "S -4.43 -2.54 1.30", "Pt -4.41 1.52 0.07", "S -2.67 0.46 1.36", "S -4.42 -0.50 -1.20", "Pt -0.90 -4.59 -0.03", "Pt -2.66 -1.55 0.05", "S -0.85 -2.51 1.27", "S -2.68 -3.56 -1.22"], "top_of_the_path": ["Re 0.08 -0.93 -0.68", "Pt -0.99 1.60 -0.31", "S 0.67 0.55 1.02", "S -1.47 -0.14 -2.04", "S -0.85 3.44 1.15", "S -2.82 2.70 -1.43", "Pt 2.89 -4.78 0.55", "Pt 1.71 -2.56 0.41", "S 3.19 -2.89 2.06", "S 0.57 -3.14 -1.55", "Pt 2.59 1.52 -0.03", "S 4.32 0.55 1.33", "S 2.40 -0.55 -1.18", "Pt 0.92 4.57 -0.03", "S 2.66 3.55 1.22", "S 0.90 2.61 -1.39", "Pt 4.44 -1.62 0.33", "S -4.30 -2.46 1.13", "Pt -4.52 1.59 -0.12", "S -2.70 0.56 0.99", "S -4.67 -0.42 -1.42", "Pt -0.89 -4.47 -0.15", "Pt -2.73 -1.42 -0.31", "S -0.75 -2.36 0.94", "S -2.70 -3.52 -1.41"]}, "notes_on_the_results": {"doubts": ["The finer k-mesh moved r²SCAN+rVV10's binding energy from 5.22 to 4.94 eV, so it probably depends on the cell's size too."]}, "run_times": ["relaxation with r²SCAN+rVV10 in our DFT code (3 atoms): 8 s on 8 vCPUs (AMD EPYC).", "starting structures, relaxed by the learned potential PET-MAD-S 1.6 (48 atoms): 29 s on 4 vCPUs (AMD EPYC).", "r²SCAN+rVV10 relaxations in our DFT code, with searches for lower electronic states, 11 runs (48 to 49 atoms): 41 to 1,822 s each on 16 vCPUs (AMD EPYC, Intel Xeon).", "a search for resting places and paths, by the learned potential PET-MAD-S 1.6 (49 atoms): 833 s on 8 vCPUs (AMD EPYC).", "r²SCAN+rVV10 climbing elastic band in our DFT code, with a search for lower electronic states at its top, 3 runs (49 atoms): 614 to 2,722 s each on 16 vCPUs (Intel Xeon).", "single points in our DFT code, with searches for lower electronic states, by r²SCAN+rVV10, rev-vdW-DF2, RPBE, 5 runs (1 to 49 atoms): 37 to 707 s each on 16 vCPUs (AMD EPYC, Intel Xeon).", "HSE06+rVV10 single point in our DFT code, started from r²SCAN+rVV10's, with searches for lower electronic states, 4 runs (48 to 49 atoms): 26 to 48 s each on one H100.", "single points in our DFT code, with searches for lower electronic states, by r²SCAN+rVV10 (48 atoms): 422 s on 16 vCPUs (Intel Xeon).", "HSE06+rVV10 single point in our DFT code, started from r²SCAN+rVV10's, with searches for lower electronic states (1 atoms): 14 s on one H200.", "r²SCAN+rVV10 relaxation of the solid metal in our DFT code (2 atoms): 15 s on 8 vCPUs (AMD EPYC)."]}